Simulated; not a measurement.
{"material": "amorphous Sb₅₂Te₄₈", "nominal_atomic_percent": {"Sb": 52.0, "Te": 48.0}, "how_its_cells_were_made": "A learned potential (a NEP) cooled 6 melts of about 100 atoms (starting temperature 1200 K) at 2.1 to 6.3 K/ps, under 0.3 GPa, and another, PET-MAD, annealed them. VASP, in r²SCAN+rVV10 without spin, then relaxed each glass's atoms and volume at 0 K. The melts were cooled under a load, which was chosen to bring six trial glasses near their measured densities. So fast a quench leaves more disorder than a real glass has, and the composition may really crystallise or unmix.", "cell": "Number 4 of 6. One cell's values scatter about the glass's.", "atoms_in_the_cell": {"Sb": 52, "Te": 48}, "structure": {"method": "A learned potential's quench, last relaxed in r²SCAN+rVV10 by our DFT code.", "cubic_cell_side_angstrom": 15.102, "positions_angstrom": {"Sb": [[1.86, 13.48, 1.66], [5.02, 4.12, 4.56], [13.71, 3.69, 1.09], [8.49, 12.75, 0.59], [2.11, 3.6, 1.42], [13.49, 5.9, 5.88], [5.65, 3.75, 14.03], [0.66, 4.28, 4.87], [8.46, 1.94, 4.89], [6.77, 14.82, 3.55], [14.19, 12.45, 5.83], [10.31, 4.22, 5.63], [7.89, 3.36, 2.47], [11.76, 15.02, 7.08], [13.3, 13.53, 3.23], [14.63, 11.86, 8.89], [1.26, 11.66, 14.09], [0.41, 0.28, 3.32], [11.25, 0.26, 4.2], [8.28, 0.85, 9.04], [7.63, 7.42, 10.91], [8.87, 2.94, 11.83], [3.1, 8.6, 7.0], [12.45, 6.71, 2.73], [12.8, 13.83, 9.98], [9.06, 5.15, 9.65], [2.65, 2.21, 8.21], [11.88, 0.1, 13.94], [14.94, 7.6, 14.77], [4.09, 6.17, 13.61], [11.52, 9.52, 2.88], [10.0, 8.79, 5.23], [13.87, 13.45, 12.61], [5.98, 8.43, 6.51], [12.27, 10.76, 13.11], [6.58, 14.37, 12.25], [7.4, 11.35, 9.0], [6.25, 2.5, 6.68], [11.64, 6.67, 11.9], [10.05, 1.62, 1.42], [3.44, 12.08, 10.16], [0.98, 0.37, 12.02], [13.61, 4.41, 8.44], [5.38, 10.0, 10.77], [10.98, 4.07, 0.1], [5.14, 10.54, 13.88], [2.03, 3.83, 10.61], [3.46, 12.48, 3.8], [12.33, 9.96, 8.91], [14.69, 9.91, 4.46], [4.27, 14.67, 0.55], [7.83, 10.15, 3.72]], "Te": [[0.17, 7.03, 2.56], [14.19, 1.0, 0.3], [11.29, 11.03, 6.42], [3.65, 1.98, 3.4], [11.0, 2.37, 8.21], [12.54, 2.84, 4.01], [14.58, 2.52, 11.03], [6.28, 7.89, 14.29], [3.78, 13.59, 13.03], [9.49, 14.98, 11.41], [13.8, 8.49, 11.75], [8.19, 5.2, 13.49], [5.44, 14.84, 6.01], [9.04, 13.12, 3.64], [7.91, 0.48, 15.07], [1.55, 13.96, 5.59], [5.7, 2.68, 11.41], [12.07, 7.23, 15.0], [14.65, 8.34, 6.82], [2.41, 9.82, 3.98], [14.08, 10.57, 0.32], [9.11, 14.03, 7.2], [9.71, 8.62, 12.58], [8.82, 8.91, 8.72], [3.0, 2.07, 14.31], [1.58, 14.82, 9.32], [5.79, 8.13, 3.73], [2.64, 9.36, 14.88], [10.78, 11.89, 10.44], [4.95, 5.45, 10.29], [0.28, 4.79, 14.07], [11.7, 3.16, 12.67], [11.42, 6.58, 8.89], [1.07, 10.7, 11.24], [9.2, 5.69, 3.31], [3.53, 8.01, 9.85], [2.79, 11.34, 7.54], [2.98, 5.14, 6.35], [7.79, 11.82, 12.84], [3.91, 5.76, 1.39], [0.16, 2.27, 6.87], [11.33, 12.76, 0.32], [6.35, 11.24, 6.35], [7.89, 5.24, 7.11], [9.18, 9.44, 1.23], [5.44, 11.93, 1.47], [5.83, 14.25, 9.5], [0.76, 5.96, 9.28]]}}, "density": {"method": "The volume that VASP's r²SCAN+rVV10 gave after the learned potential's quench.", "known_error": "It was about 4% under the measured density in 32 chalcogenide glasses and films.", "g_per_cm3": 6.01}, "thermal_conductivity": {"method": "Calculated by the harmonic theory of Allen and Feldman, in r²SCAN+rVV10 without spin, by our plane-wave PAW DFT code. That relaxed the cell's atoms again at its volume, to 0.003 eV/Å, and found its force constants by perturbation theory, at 300 eV and Γ. They were interpolated to 4×4×4 wavevectors. The long-ranged forces of the Born charges are left out in this cell, where the filled and empty levels at that k-point, which may be a defect's, lie within 0.5 eV, and the levels there are smeared by 0.05 eV. A mode's diffusivity sums its couplings to the others by the heat flux, and we gave that sum's delta function a Gaussian's standard deviation of 0.26 meV, which is four spacings of the lower half of the modes. The modes have Bose–Einstein statistics, and the structure is frozen at every temperature. Anharmonicity, the long free paths of sound waves, any electrons' heat and a film's interfaces are left out.", "known_error": "It usually reads low, and it failed its check on changes. For about 35 chalcogenide glasses and films at room temperature, it gave a median of about 0.75 of the measured value, and 0.6 to 1.15 for eight in ten. Most bulk selenides read about 0.7, as did Ge₂Sb₂Te₅, the best-measured film, while one laboratory's films and two Te-rich glasses mostly read high. It followed the changes among bulk Ge–Ga–Se glasses, but among like tellurides it did worse than assuming none. Other temperatures are unchecked, and many such glasses soften or crystallise below 600 K.", "at_300_k_w_per_m_k": 0.174, "along_x_y_and_z_at_300_k_w_per_m_k": [0.179, 0.176, 0.167], "by_temperature_w_per_m_k": {"100 K": 0.163, "150 K": 0.17, "200 K": 0.172, "250 K": 0.173, "300 K": 0.174, "400 K": 0.175, "500 K": 0.175, "600 K": 0.175}}, "notes_on_the_results": {"remarks": ["6 of the 6 melts showed Bragg peaks at first, and ended amorphous only when cooled again, faster."]}, "run_times": ["r²SCAN+rVV10 relaxation, perturbation theory and Allen–Feldman sums in our DFT code (100 atoms): 3,208 s on 16 vCPUs (AMD EPYC)."]}